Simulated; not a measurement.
{"formula": "SrYAuSi3", "space_group": "Fmmm", "property": "orbital make-up of the electronic states", "method": {"name": "r²SCAN, with Löwdin's projections of the states", "program": "our DFT code", "known_error": "In our tests on 61 crystals, our DFT code and VASP agreed within 0.05 eV on a centre and 1 point on a share nine times in ten, but another choice of orbitals often changes a share by 10 to 60% of itself, and typically moves a centre by 0.1 eV, or by 0.3 for an early metal's d and 0.7 for a metal's p."}, "notes": ["Our DFT code projects the states on free atoms' orbitals, made orthogonal by Löwdin's method, and our own script averages over energy, so counts and shares are approximate.", "A shell's centre is the mean energy of the middle 80% of its filled states, over all its element's atoms, and its marks are the means around their 10% and 90% points. Its count includes its share of the bonds, so a formally empty shell has one too.", "Energies are from the Fermi level, and states are counted down to −12 eV, or −17 for Y 4d and Si 3p. A shell may have gaps between its marks, so its centre is a mean and needn't be a level. Weight in a distant band can pull a mark far out, and the centre too.", "Densities of states are of both spins, and are converged to about 5%, except beside narrow peaks and in dips. Those at the Fermi level are averaged over about 0.1 eV, so beside a steep edge they take in its tail.", "The rest of the states lies in shells that aren't named, such as most elements' outer s, or in no orbital, as between the atoms. Most metals' empty p shells aren't projected on, so their neighbours' counts and shares take in part of that weight.", "The empty d shell of Sr is projected on for the shares, and not for the counts.", "The d shells of Sr and Y are wide enough to take in part of the neighbours' states, so their weight in the filled states and at the Fermi level can be too high.", "These states are calculated without spin–orbit coupling, which would split Au 5d."], "values": {"filled_shells": {"Y 4d": {"electrons_per_atom": 2.1, "centre_eV": -2.4, "lower_mark_eV": -7.5, "upper_mark_eV": -0.2}, "Au 5d": {"electrons_per_atom": 9.6, "centre_eV": -5.94, "lower_mark_eV": -7.3, "upper_mark_eV": -4.4}, "Si 3p": {"electrons_per_atom": 3.3, "centre_eV": -3.52, "lower_mark_eV": -7.6, "upper_mark_eV": -1.2}}, "states_at_the_fermi_level_per_eV_per_atom": 0.37, "mean_states_per_eV_per_atom_in_ranges_from_the_fermi_level": {"−1.5 to 0 eV": 0.34, "−0.3 to 0 eV": 0.37, "0 to 0.3 eV": 0.33, "0 to 1.5 eV": 0.34}, "shares_at_the_fermi_level_percent": {"Y 4d": 44, "Si 3p": 21, "Sr 4d": 19, "Au 5d": 4, "the rest": 12}, "states_at_the_fermi_level_per_eV_per_atom_of_its_element": {"Sr 4d": 0.43, "Y 4d": 0.96, "Au 5d": 0.083, "Si 3p": 0.16}}, "structure": {"cell": {"a": 8.254, "b": 8.782, "c": 14.291}, "sites": [["Sr", "8h", 0, 0.2493, 0], ["Y", "8f", 0.25, 0.25, 0.25], ["Au", "8i", 0, 0, 0.3311], ["Si", "8i", 0, 0, 0.1651], ["Si", "16n", 0.2464, 0, 0.0843]], "relaxed_in": "r²SCAN", "starting_structure": "a calculated one from the Open Quantum Materials Database"}, "ground_state": {"method": "r²SCAN", "program": "our DFT code", "energy_above_hull_meV_per_atom": 50, "magnetic_order": "none"}, "notes_on_the_results": {"notes": ["Within 1.5 eV of the Fermi level the density of states, per eV and atom and averaged over about 0.1 eV, is highest (0.71) at +1.45 eV. Within 1.5 eV of the Fermi level it is lowest (0.13) at +1.10 eV."]}, "run_times": {"this_property": ["Our DFT code, r²SCAN single point with density of states, 2 runs (12 atoms, 7×7×7 k-mesh, 12×12×12 k-mesh for the density of states): 61 to 66 s each on 16 vCPUs (Intel Xeon).", "Of these, the runs added for the analysis of the shells (methods run: r²SCAN) used 16 vCPU-minutes.", "Of these, the runs added for the analysis of the Fermi level (methods run: r²SCAN) used 18 vCPU-minutes.", "A calculation may also rest on runs that weren't added for it."]}}